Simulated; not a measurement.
{"formula": "CoSi4", "space_group": "P3_121", "property": "Bader charges", "method": {"name": "r²SCAN, with Bader's analysis of the density", "program": "our DFT code", "known_error": "In our tests on over 100 crystals, our DFT code's and VASP's mean charges of an element differed by 0.01 e in the median, and by about 0.3 e at most, in perchlorates, where our DFT code's match a calculation with all the electrons."}, "notes": ["Sites are numbered by element in the order of the structure's list, and are given only where an element's atoms differ by 0.05 e or more.", "A Bader charge is not an oxidation state: in a salt it's usually smaller, and in an alloy it also counts how the atoms share the space.", "Our own script averages the atoms' charges, and gives any maximum of the density on a bond between two like atoms of a non-metal or metalloid to those atoms.", "Electrons between the atoms, as in an electride, count as an atom's unless the density has a maximum there.", "The remaining notes are on the crystal's structure and ground state.", "r²SCAN puts the magnetic metals Cr, Fe and Co too low in energy beside many of their compounds, so one that has been made can seem unstable, most of all where that element is among its competing phases."], "structure": {"cell": {"a": 5.713, "c": 7.243}, "sites": [["Co", "3a", 0.3115, 0, "1/3"], ["Si", "3b", 0.0569, 0, "5/6"], ["Si", "3b", 0.6077, 0, "5/6"], ["Si", "6c", 0.232, 0.4813, 0.9454]], "relaxed_in": "r²SCAN", "starting_structure": "a guess, made by putting other elements into a known structure and scaling its cell"}, "values": {"mean_charges_e": {"Co": -0.88, "Si": 0.22}, "charges_of_unlike_sites_e": {"Si1": 0.14, "Si2": 0.24, "Si3": 0.25}, "mean_basin_volumes_Å3": {"Co": 12.8, "Si": 13.9}}, "ground_state": {"method": "r²SCAN", "program": "our DFT code", "energy_above_hull_meV_per_atom": 167, "magnetic_order": "none"}, "run_times": {"this_property": ["Our DFT code, r²SCAN single point with Bader charges (15 atoms, 525 k-points): 24 s on 16 vCPUs (AMD EPYC)."]}}